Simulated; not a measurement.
{"formula": "Mg3Ga13", "space_group": "Amm2", "property": "electric field gradients and quadrupole couplings", "method": {"name": "r²SCAN", "program": "dft", "known_error": "In our tests on 74 crystals, 83 quadrupole couplings of various elements lay typically 10% from the measured ones, and within 25% four times in five, though small ones can be far off."}, "caution": "Some of these results are doubtful; see the notes after them.", "values": {"sites": null}, "structure": {"cell": {"a": 8.226, "b": 8.256, "c": 8.476}, "sites": [["Mg", "2a", 0, 0, 0], ["Mg", "4c", 0.2684, 0, 0.2639], ["Ga", "2a", 0, 0, 0.493], ["Ga", "2b", 0.5, 0, 0.5269], ["Ga", "2b", 0.5, 0, 1.0048], ["Ga", "4c", 0.2351, 0, 0.749], ["Ga", "4d", 0, 0.2452, 0.2515], ["Ga", "4e", 0.5, 0.2339, 0.771], ["Ga", "8f", 0.252, 0.2514, 0.5104]], "relaxed_in": "r²SCAN", "starting_structure": "a calculated one from the Alexandria database"}, "ground_state": {"method": "r²SCAN", "program": "dft", "energy_above_hull_meV_per_atom": 110, "magnetic_order": "none"}, "notes_on_the_results": {"notes": ["The gradients are for atoms at rest. Vzz is the tensor's principal value of largest size, in 10²¹ V/m², and η its asymmetry. C_Q is the size of eQVzz/h, for ⁶⁹Ga, which has spin 3/2 and Q = +171 mb (Stone, IAEA, INDC(NDS)-0833, 2021). A site's number counts its element's sites in the structure's order. None is given as a value, since a gradient at Ga didn't settle.", "At Ga1, Vzz = +1.63 along b and η = 0.86, so ⁶⁹Ga has C_Q = 6.76 MHz and its NQR line at 3.77 MHz. A coarser mesh of k-points changes it by 12%.", "At Ga2, Vzz = +0.73 along b and η = 0.36, so ⁶⁹Ga has C_Q = 3.01 MHz and its NQR line at 1.54 MHz. A coarser mesh of k-points changes it by 22%.", "The gradient at Ga3 didn't settle, since its Vzz of about +0.65 changes by 0.30 on a coarser mesh of k-points.", "At Ga4, Vzz = −2.05 along its bonds to Ga and Mg and η = 0.66, so ⁶⁹Ga has C_Q = 8.49 MHz and its NQR line at 4.55 MHz. A coarser mesh of k-points changes it by 7%.", "At Ga5, Vzz = −3.15 at 50° to its shortest bond (to Ga) and η = 0.32, so ⁶⁹Ga has C_Q = 13.0 MHz and its NQR line at 6.61 MHz.", "At Ga6, Vzz = +1.56 at 64° to its shortest bond (to Ga) and η = 0.15, so ⁶⁹Ga has C_Q = 6.43 MHz and its NQR line at 3.23 MHz. A coarser mesh of k-points changes it by 8%.", "At Ga7, Vzz = −3.83 at 52° to its shortest bond (to Ga) and η = 0.29, so ⁶⁹Ga has C_Q = 15.9 MHz and its NQR line at 8.04 MHz.", "By Löwdin's projections, Ga4's p orbital along the axis of Vzz holds 0.68 electrons, and the two across it 0.58 each on average; Ga5's p orbital along the axis of Vzz holds 0.87 electrons, and the two across it 0.67 each on average; Ga7's p orbital along the axis of Vzz holds 0.84 electrons, and the two across it 0.63 each on average. These counts move charge from anions to cations, so they compare only between sites with like neighbours, and to about 0.03 electron. In our tests such counts followed large changes of a gradient, but not always those of about 10%.", "Vzz at other sites: Mg1 +0.04, Mg2 +0.16.", "At another element's site that isn't called unsure, a coarser mesh of k-points may change the gradient by up to a quarter, or by 0.04 × 10²¹ V/m² where it is small."]}, "run_times": {"this_property": ["r²SCAN single point with electric field gradients, 2 runs (16 atoms): 18 s (300 k-points) and 23 s (640 k-points) on 16 vCPUs (AMD EPYC).", "r²SCAN single point (16 atoms, 288 k-points): 24 s on 16 vCPUs (AMD EPYC).", "Together these used 17 vCPU-minutes."]}}